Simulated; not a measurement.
{"formula": "K3Na2TcO6", "space_group": "C2/m", "property": "spin–orbit splittings at the band edges", "method": {"name": "r²SCAN with spin–orbit coupling", "program": "dft", "known_error": "In our tests on 11 semiconductors with no atom heavier than tellurium, r²SCAN's split-off energies were typically 5% under the measured ones (in Carrier and Wei, arXiv:cond-mat/0403409), while its gaps are usually too narrow, and its spin splittings have had only one test against measurement (Sakano et al., arXiv:1205.3005)."}, "notes": ["The bands, and so the gap, were made self-consistent with spin–orbit coupling, with no atom moved.", "The crystal has an inversion, which with time reversal keeps every level twofold, so no band's spins are split.", "Coordinates of k are in the reciprocal axes of the conventional cell.", "The remaining notes are on the crystal's structure and ground state.", "The gap in r²SCAN is typically 20 to 30% too narrow, by our tests."], "structure": {"cell": {"a": 5.811, "b": 10.015, "c": 6.151, "beta": 108.11}, "sites": [["K", "2a", 0, 0, 0], ["K", "4g", 0, 0.3236, 0], ["Na", "4h", 0, 0.1659, 0.5], ["Tc", "2d", 0, 0.5, 0.5], ["O", "4i", 0.2971, 0, 0.6889], ["O", "8j", 0.1965, 0.3655, 0.6842]], "relaxed_in": "r²SCAN", "starting_structure": "a calculated one from the Alexandria database"}, "values": {"r²SCAN_gap_without_the_coupling_eV": 1.79, "r²SCAN_gap_with_the_coupling_eV": 1.78, "valence_top_at": "zone-boundary point k = (0, 1, 0.5)", "conduction_bottom_at": "zone-boundary point k = (0, 1, 0)", "valence_spin_splitting_meV": 0, "valence_spin_splitting_coefficient_α_eV_Å": 0, "conduction_spin_splitting_meV": 0, "conduction_spin_splitting_coefficient_α_eV_Å": 0}, "ground_state": {"method": "r²SCAN", "program": "dft", "energy_above_hull_meV_per_atom": 10, "magnetic_order": "none"}, "notes_on_the_results": {"notes": ["Without the coupling, the valence edge at the zone-boundary point k = (0, 1, 0.5) has three levels within 187 meV. With it, the second pair of levels there lies 98 meV lower than the first, and the third 188 meV lower. The closest fit to one threefold level has a split-off energy of 17 meV. That doesn't count as a value, since unrelated levels can fit so small an energy by chance.", "Without the coupling, the conduction edge isn't a threefold level that lies clear of the other bands, so it gets no split-off energy."]}, "run_times": {"this_property": ["r²SCAN+SOC single point with band energies (12 atoms, 63 k-points, with a search for the band edges over many further k-points): 22 s on 16 vCPUs (Intel Xeon)."]}}